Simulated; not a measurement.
{"formula": "AuZn", "space_group": "Pm-3m", "property": "surface energy and work function", "of": {"face": "(1 1 1)", "termination": "half a plane of Au, with Zn at 0.91 Å beneath it as cut"}, "method": {"name": "r²SCAN on a slab", "program": "dft", "known_error": "In our r²SCAN tests, work functions were 0.2 eV too low on average and up to 0.7 (37 faces of 16 crystals), and five elements' mean surface energies within 21% of measurement; compounds' are untested."}, "notes": ["The surface stress is rough: in our test on one face of a metal, it went from 0.8 to 1.9 N/m with the mesh and the thickness.", "The cut leaves half of one plane on each side, and a face that ends in a whole plane can have very different values.", "The cut breaks 35.0 Au–Zn (2.73 Å), 17.5 Au–Au (3.15 Å) and 17.5 Zn–Zn (3.15 Å) bonds per nm², for the two new faces together.", "The slab is bare and stoichiometric. A learned potential (PET-OMat) chose its cut and starting positions, from which r²SCAN relaxed it. A reconstruction may have been missed, and no other thickness was tried.", "The values leave out spin–orbit coupling.", "The remaining notes are on the crystal's structure and ground state.", "A real form can lie above another if it is made at high pressure or temperature. DFT can also misrank two forms, as r²SCAN puts rutile above anatase, and hcp Co above bcc."], "structure": {"cell": {"a": 3.148}, "sites": [["Au", "1a", 0, 0, 0], ["Zn", "1b", 0.5, 0.5, 0.5]], "relaxed_in": "r²SCAN", "starting_structure": "a measured one from the Crystallography Open Database", "slab": {"atoms": 36, "thickness_A": 16.4, "surface_cell": {"a": 4.45, "b": 7.71, "gamma": 90.0}}}, "values": {"surface_energy_J_per_m2": 0.95, "work_function_eV": 4.59, "tensile_surface_stress_averaged_over_directions_N_per_m": 1.3, "outer_atoms_move_out_from_slab_middle_A": {"Au": -0.45}}, "ground_state": {"method": "r²SCAN", "program": "dft", "energy_above_hull_meV_per_atom": 10, "magnetic_order": "none"}, "notes_on_the_results": {"notes": ["Another cut of this face gives 0.95 J/m², as the mean of its two sides.", "Another cut of this face gives 1.0 J/m².", "The remaining notes are on the crystal's structure and ground state.", "The crystal lies 10 meV per atom above another structure of this formula, one built by analogy with a form of AuBe, in space group P2_13."]}, "run_times": {"this_property": ["The learned potential PET-OMat, first guess at the structure, which DFT may not use (2 atoms): 10 s on 4 vCPUs (AMD EPYC).", "The learned potential PET-OMat, screening and relaxations of candidate slabs, 3 runs (at most 112 atoms): from 31 s (1 face) to 2.2 min (7 faces) on 16 vCPUs (AMD EPYC), summing to 3.8 min.", "r²SCAN relaxation in a fixed cell, 6 runs (cell with vacuum): from 16 s (14 atoms, 108 k-points, 4 steps) to 76 s (36 atoms, 45 k-points, 8 steps) on 16 vCPUs (AMD EPYC), summing to 3.9 min.", "r²SCAN single point, 6 runs (cell with vacuum): from 17 s (14 atoms, 234 k-points) to 54 s (36 atoms, 104 k-points) on 16 vCPUs (AMD EPYC), summing to 3.4 min.", "r²SCAN single point, 4 runs: from 24 s (4 atoms, 3,402 k-points) to 73 s (4 atoms, 3,744 k-points) on 4 vCPUs (AMD EPYC), summing to 2.6 min.", "Together these used 3.1 vCPU-hours.", "These runs were for 6 cuts of its faces together."]}}